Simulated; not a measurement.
{"formula": "Mg4In7Al", "space_group": "P-3m1", "property": "plasma frequency and Fermi velocity", "method": {"name": "r²SCAN", "program": "The DFT code and BoltzTraP2 26.3.1", "known_error": "In our tests on 28 metals, its plasma frequencies missed the measured ones by 13% in the median and were mostly too high, most of all in the magnets Fe and FeSn, at 1.7 and 2.6 times the measured."}, "notes": ["BoltzTraP2 interpolated the bands from 1593 irreducible k-points. The sums over the Fermi surface are at 300 K, without spin–orbit coupling. The plasma frequency is Drude's, unscreened. All electrons are taken to have one mean free path λ, which isn't calculated. Correlations that make electrons heavier are left out."], "structure": {"cell": {"a": 3.402, "c": 28.094}, "sites": [["Mg", "2d", "1/3", "2/3", 0.0833], ["Mg", "2d", "1/3", "2/3", 0.3395], ["In", "1a", 0, 0, 0], ["In", "2c", 0, 0, 0.2553], ["In", "2d", "1/3", "2/3", 0.5773], ["In", "2d", "1/3", "2/3", 0.8319], ["Al", "1b", 0, 0, 0.5]], "relaxed_in": "r²SCAN", "starting_structure": "a calculated one from the Alexandria database"}, "values": {"plasma_frequency_eV": 7.33, "rms_fermi_velocity_1e5_m_per_s": 10.7, "resistivity_times_mean_free_path_1e-16_ohm_m2": 11.0, "lowest_plasma_frequency_eV": 5.34, "highest_plasma_frequency_eV": 8.14, "resistivity_times_mean_free_path_along_best_axis_1e-16_ohm_m2": 9.29, "resistivity_times_mean_free_path_along_worst_axis_1e-16_ohm_m2": 17.2}, "ground_state": {"method": "r²SCAN", "program": "dft", "energy_above_hull_meV_per_atom": 65, "magnetic_order": "none"}, "notes_on_the_results": {"notes": ["The plasma frequency is 8.14 eV in the ab plane and 5.34 along c, with a root mean square of 7.33. On their own k-mesh, these sums have 0.42 states per eV and atom at the Fermi level.", "The resistivity times λ is 9.29 × 10⁻¹⁶ Ω m² in the ab plane and 17.2 along c, with a harmonic mean of 11.0."]}, "run_times": {"this_property": ["r²SCAN single point with band energies, 9 runs (12 atoms, 225 k-points): from 10 s (bands at 48 k-points) to 63 s (bands at 1,593 k-points) on 16 vCPUs (AMD EPYC), summing to 4.3 min.", "BoltzTraP2, band interpolation and Boltzmann transport, 5 runs (12 atoms): from 19 s (12 bands, 48 irreducible k-points) to 44 s (13 bands, 1,593 irreducible k-points) on 4 vCPUs (AMD EPYC), summing to 2.5 min.", "Together these used 80 vCPU-minutes."]}}